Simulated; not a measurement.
{"property": "adsorption energy", "adsorbate": "tBuNH2", "adsorbate_name": "tert-butylamine", "adsorbate_formula": "C4H11N", "surface": "α-quartz SiO₂(0001) with 9.7 geminal silanols per nm²", "series": ["Adsorption of ammonia and the primary amines, RNH2, on α-quartz SiO₂(0001) with 9.7 geminal silanols per nm², changing the group R", "Adsorption of tBuNH2 on hydroxylated SiO₂, changing its form and face"], "definition": "The energy of the slab with one adsorbate, less those of the relaxed clean slab and the free adsorbate, so that a negative one means binding. It has no zero-point, thermal or spin–orbit term.", "method": "Plane-wave PAW DFT, with a dipole correction and Gaussian smearing of 0.01 eV, extrapolated to none. r²SCAN+rVV10 relaxed the slabs at a cutoff of 570 eV with the Γ point. rev-vdW-DF2, RPBE-D3, HSE06-D3 and ωB97M-V are self-consistent single points on those structures, at 510 eV (570 for ωB97M-V). D3 is the dftd3 library's, with zero damping for RPBE and Becke–Johnson damping for HSE06. The free adsorbate is in a box, at Γ, relaxed from a conformer that the learned potential OrbMol chose. The DFT code's cutoffs are the middle of a smooth edge, and its single points have its search for lower electronic states. The slab's runs have no spin, and that with the adsorbate was tested for a magnetic state.", "slab": "The slab was cut from the bulk crystal, with five planes of Si. Its lowest layers are held at the bulk's places, and their cut bonds are capped with OH. Its top was annealed with the learned potential PET-MAD-S 1.6, and r²SCAN+rVV10 then chose among several forms. Its cell has 35 Si, 84 O and 28 H, and one adsorbate on one side, which is 0.70 per nm².", "search": "The learned potential PET-MAD with D3 and another learned potential proposed poses from 240 starts and 48 further moves. DFT took a few steps in 10 trials, and went on to relax 4. The search was for the whole molecule, and didn't look for its reactions, whose products may lie much lower. Starts were put in contact, so a barrier may lie between the gas and a structure here.", "known_errors": "Against 14 measured energies of small molecules on hydroxylated silica, r²SCAN+rVV10 failed our check. It missed them by 0.51 eV on average (95% of their mean), mostly binding too strongly, and changes between like cases by 0.30 eV (326%). The other methods' errors in the energies were 83% in rev-vdW-DF2, 78% in RPBE-D3, 101% in HSE06-D3 and 93% in ωB97M-V. All but one of those cases set a powder against the best site of a small patch of glass, which has deep hollows and strained Si. They leave out additions across a Si–O bond, by a rule made after the first results. On quartz, the one crystal, r²SCAN+rVV10's error was 5%. In 76 adsorptions of molecules on silicon and, less often, its oxide and nitride, mostly weak ones, the mean differences from our values corrected to CCSD(T) were 8% (0.05 eV) for r²SCAN+rVV10, 10% for rev-vdW-DF2, 12% for ωB97M-V, 15% for RPBE-D3 and 17% for HSE06-D3. In 70 random cases, two searches that were at least as thorough as this one differed by over 0.05 eV in five (by up to 1.2 eV, or about 50%), and in a sixth only one of them found a minimum with the molecule whole. So a lower structure is missed in a few per cent or more. In 25 cases, 1.3 to 2 times the area moved the energy by 0.02 eV on average (1%), and 0.19 at most. In 27 cases on nine crystalline faces, a slab half as thick again moved it by 0.01 eV on average (1%) and 0.08 at most, but on rutile TiO₂(110) the thickness moved it by up to 0.3 eV (12%).", "adsorption_energy_eV": {"r²SCAN+rVV10": -0.84, "rev-vdW-DF2": -0.81, "RPBE-D3": -0.74, "HSE06-D3": -0.83, "ωB97M-V": -0.7}, "agreement": "The 5 functionals agree on the sign. They span 0.14 eV, or 17% of r²SCAN+rVV10's value.", "log10_of_the_desorption_rate_per_s": {"about": "Only an estimate, which takes the binding energy for the barrier. Its prefactor of 1e16 per second is assumed, and could be off by two or three powers of ten. Each 0.1 eV of error in the energy is about another, and r²SCAN+rVV10 mostly binds too strongly, so the true rate is probably higher, and may lie outside the range. A reaction may come first.", "150 °C": {"r²SCAN+rVV10": 6, "range_over_the_functionals": [6, 8]}, "300 °C": {"r²SCAN+rVV10": 9, "range_over_the_functionals": [9, 10]}}, "in_r²SCAN+rVV10": {"geometry": {"about": "A bond here is a distance within 0.4 Å of the sum of two covalent radii, or 0.3 Å with H.", "binding": "No atom of it is within bonding distance of the surface. It donates 1 hydrogen bond and accepts 1 hydrogen bond.", "hydrogen_bonds_ang": [{"surface O–H···N": 1.44}, {"adsorbate N–H···O": 2.04}], "height_of_its_lowest_N_over_the_outermost_O_ang": 2.09, "its_most_changed_bonds_free_and_adsorbed_ang": {"C–N": [[1.473, 1.488]]}, "largest_move_in_the_slab_but_for_H_ang": {"O": 0.4}, "shortest_distance_to_its_periodic_images_ang": 8.95}, "parts_of_the_energy_eV": {"straining_the_slab": 0.65, "straining_the_adsorbate": 0.02, "joining_the_two_in_those_shapes": -1.51}, "rVV10's_term_within_the_whole_eV": -0.24, "bader_charges_e": {"net_on_the_adsorbate's_atoms": 0.14, "at_its_closest_bonds_before_and_after": {"surface H (which had bonds to 1 O)": [0.64, 0.62], "adsorbate N (which had bonds to 1 C and 2 H)": [-1.03, -1.08], "adsorbate H (which had bonds to 1 N)": [0.33, 0.42], "surface O (which had bonds to 1 H and 1 Si)": [-1.5, -1.51]}}, "dipole_of_the_free_adsorbate_debye": 1.21, "shift_of_the_vacuum_level_on_adsorption_eV": -0.74, "other_relaxed_structures": [{"binding": "No atom of it is within bonding distance of the surface. It accepts 1 hydrogen bond.", "energy_from_the_same_zero_eV": -0.78}], "structure": {"about": "In Å, from the slab's nearest atom, with z along the outward normal.", "cell_ang": [[12.878, 0.0, 0.0], [-6.439, 11.153, 0.0], [0.0, 0.0, 30.0]], "adsorbate": ["C -1.58 2.00 1.33", "C -0.99 0.81 2.07", "C 0.42 1.12 2.56", "C -1.89 0.40 3.24", "N -0.88 -0.31 1.09", "H -0.97 2.27 0.47", "H -2.60 1.79 0.99", "H -1.62 2.87 1.99", "H 0.39 1.93 3.29", "H 0.87 0.25 3.04", "H 1.06 1.43 1.73", "H -2.89 0.14 2.88", "H -1.99 1.22 3.95", "H -1.48 -0.46 3.77", "H -0.60 -1.16 1.57", "H -1.78 -0.48 0.64"], "nearest_atoms_of_the_slab": ["H 0.00 0.00 0.00", "O -2.94 -0.43 -1.04", "H 0.88 1.86 -1.00", "H -3.26 -1.35 -1.10", "O 0.65 0.30 -0.83", "O -4.31 1.86 -0.96", "O 1.18 2.80 -1.12", "H -1.49 4.73 -0.90", "H -3.90 3.51 -1.02", "O -0.53 4.92 -0.87", "O -2.10 1.66 -2.36", "Si -3.42 0.85 -1.89", "Si 0.40 4.00 -1.87", "H -5.27 1.66 -0.94", "O -3.38 -3.10 -0.91", "O -3.48 4.39 -1.15", "Si 1.36 -0.71 -1.84", "H 3.05 3.14 -0.94", "H 1.63 -2.88 -1.02", "O 2.04 -2.00 -1.11", "O -0.54 3.59 -3.12"]}}, "orbital_levels_from_the_vacuum_eV": {"about": "A thin slab's edges differ from a thick crystal's, and may be those of either face. An empty level within 1.2 eV of the vacuum is left out.", "r²SCAN+rVV10": {"clean_slab_over_the_whole_zone": {"highest_filled": -8.37, "lowest_empty": -1.91}, "free_adsorbate": {"highest_filled": -5.71}, "with_the_adsorbate_on_the_mesh": {"highest_filled": -6.83, "shares_of_those_on_the_adsorbate": [0.64]}}, "HSE06": {"clean_slab_over_the_whole_zone": {"highest_filled": -9.29, "lowest_empty": -1.64}, "free_adsorbate": {"highest_filled": -6.51}, "with_the_adsorbate_on_the_mesh": {"highest_filled": -7.58, "shares_of_those_on_the_adsorbate": [0.66]}}}, "runs_below": "They are those on the slab with its adsorbate, and any that ran out of memory. The references' had like inputs, and are left out with their warnings. The first steps were stopped after six on purpose, which the DFT code can call a failure.", "run_times": ["relaxations with a learned potential, and not DFT (163 atoms): 23 s on one shared H100.", "search for poses with the learned potential PET-MAD-S 1.6.0 and D3 (163 atoms): 2,319 s on 16 vCPUs (Intel Xeon).", "r²SCAN+rVV10 first steps from several poses in the DFT code, 3 runs (163 atoms): 152 to 333 s each on 8 vCPUs (AMD EPYC).", "r²SCAN+rVV10 relaxation, 4 runs (163 atoms): 223 to 276 s each on 8 vCPUs (AMD EPYC).", "r²SCAN+rVV10 single point, 2 runs (163 atoms): 168 to 345 s each on 8 vCPUs (Intel Xeon).", "rev-vdW-DF2 and RPBE single points (163 atoms): 34 s on 8 vCPUs (AMD EPYC).", "HSE06 single point (163 atoms): 670 s on 8 vCPUs (Intel Xeon).", "run in the DFT code that needed more memory: 347 s on 8 vCPUs (AMD EPYC).", "ωB97M-V single point (163 atoms): 524 s on 16 vCPUs (AMD EPYC)."]}